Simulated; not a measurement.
{"formula": "BaCeN2", "space_group": "P6_3/mmc", "property": "electronic permittivity and Born charges", "method": {"name": "HSE06 perturbation theory, with the ions held, on the structure from r²SCAN", "program": "dft", "known_error": "In our tests of HSE06 on 19 crystals without moments, the electronic permittivity was typically 2% from the measured one, and at worst 35% too low."}, "notes": ["The indices and the reflectance, at normal incidence, hold well below the gap and above the vibrations, and the polarisability is by Clausius and Mossotti's relation. A single permittivity is a mean over directions, and the single index and the reflectance follow from the mean electronic permittivity. The principal indices are listed lowest first, and the birefringence is their spread.", "Tensors have x along a and y in the plane of a and b, and a Born tensor is that of the atom at its site's listed position, with a row for each direction of the field.", "The structure's stability wasn't tested in HSE06."], "caution": "Some of these results are doubtful; see the notes after them.", "structure": {"cell": {"a": 3.669, "c": 12.651}, "sites": [["Ba", "2c", "1/3", "2/3", 0.25], ["Ce", "2a", 0, 0, 0], ["N", "4f", "1/3", "2/3", 0.5967]], "relaxed_in": "r²SCAN", "starting_structure": "a calculated one from the Materials Project"}, "values": {"electronic_permittivity": 7.96, "refractive_index": 2.82, "principal_refractive_indices": [2.79, 2.836, 2.836], "birefringence": 0.047, "reflectance_below_the_gap": 0.227, "electronic_polarisability_Å3_per_formula_unit": 12.3, "electronic_permittivity_tensor": [[8.04, 0, 0], [0, 8.04, 0], [0, 0, 7.78]], "born_charges_e": [{"site": "Ba", "mean": 2.64, "tensor": [[2.06, 0, 0], [0, 2.06, 0], [0, 0, 3.8]]}, {"site": "Ce", "mean": 5.42, "tensor": [[6.14, 0, 0], [0, 6.14, 0], [0, 0, 3.96]]}, {"site": "N", "mean": -4.03, "tensor": [[-4.1, 0, 0], [0, -4.1, 0], [0, 0, -3.88]]}]}, "ground_state": {"method": "r²SCAN", "program": "dft", "energy_above_hull_meV_per_atom": 0, "magnetic_order": "none"}, "notes_on_the_results": {"notes": ["Where the gap without exact exchange is narrow or closed, as it is here, HSE06's electronic permittivity can be far off.", "The remaining notes are on the crystal's structure and ground state.", "Learned potentials relaxed some other structures of this formula and put them higher, and DFT didn't calculate them, so one may still be lower.", "At its size, the gap in r²SCAN is typically 20 to 40% too narrow, by our tests, and can be under half the real one."]}, "run_times": {"this_property": ["HSE06 single point (8 atoms, 72 k-points): 22 s on 16 vCPUs (AMD EPYC).", "HSE06 DFPT permittivity and Born charges with their ground state (8 atoms, 72 k-points, 72-point k-mesh for the field's response in a reduced basis, 200-point k-mesh for the sum of the electric susceptibility, 16-point k-mesh for the exact exchange in that response): 21 min on 16 vCPUs (Intel Xeon).", "Together these used 5.7 vCPU-hours."]}}